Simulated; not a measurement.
{"formula": "Sr3SnN", "space_group": "C2/m", "property": "band gap", "method": {"name": "HSE06, without phonons or spin–orbit coupling, but for the values that name the coupling", "program": "dft", "known_error": "In our tests on 27 semiconductors to which it gave under 1 eV, HSE06 missed the measured gap by 0.2 eV on average."}, "notes": ["HSE06's band edges were sought on its k-mesh, at points where the ground state's bands lie at or near their edges, and where its own levels pointed to a narrower gap. So a place that symmetry doesn't fix is usually taken from those bands, and is only rough.", "The change that spin–orbit coupling makes to the gap is from HSE06 made self-consistent with it.", "In our tests on 16 gaps under 4 eV, HSE06 with the coupling was 0.2 eV narrower than measured on average, and it can be 1 eV narrower in an ionic crystal.", "Coordinates of k are in the reciprocal axes of the conventional cell."], "caution": "The crystal's structure or ground state is in some doubt; see the notes after the results.", "structure": {"cell": {"a": 11.989, "b": 7.824, "c": 6.568, "beta": 104.53}, "sites": [["Sr", "4i", 0.1628, 0, 0.3248], ["Sr", "8j", 0.0847, 0.2154, 0.7895], ["Sn", "4i", 0.3627, 0, 0.7989], ["N", "2a", 0, 0, 0], ["N", "2c", 0, 0, 0.5]], "relaxed_in": "r²SCAN+rVV10", "starting_structure": "a calculated one from the Open Quantum Materials Database"}, "values": {"band_gap_eV": 0.49, "gap_type": "indirect", "valence_top_at": "Γ", "conduction_bottom_at": "near k = (0.43, 0, 0.17)", "least_direct_gap_eV": 0.71, "least_direct_gap_at": "near k = (0.4, 0, 0.18)", "band_gap_with_spin_orbit_eV": 0.43, "least_direct_gap_with_spin_orbit_eV": 0.64}, "ground_state": {"method": "r²SCAN+rVV10", "program": "dft", "energy_above_hull_meV_per_atom": 23, "band_gap_eV": 0.32, "band_gap_with_spin_orbit_eV": 0.27, "magnetic_order": "none"}, "notes_on_the_results": {"notes": ["The remaining notes are on the crystal's structure and ground state.", "Another structure of this formula, one from OQMD in space group Pm-3m, lies 12 meV per atom below the crystal."]}, "run_times": {"this_property": ["HSE06 single point with band energies, 2 runs (10 atoms): 19 s (18 k-points, bands at 2 k-points) and 37 s (60 k-points, bands at 6 k-points) on 16 vCPUs (Intel Xeon).", "HSE06+SOC single point with band energies (10 atoms, 18 k-points, bands at 2 k-points): 2.6 min on 16 vCPUs (Intel Xeon).", "Together these used 57 vCPU-minutes."]}}